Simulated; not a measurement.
{"formula": "CaMnI4", "space_group": "C2/m", "property": "refractive index and optical absorption", "method": {"name": "r²SCAN+U+rVV10 by independent particles, moved to HSE06's gap, without excitons, local fields, phonons or spin–orbit coupling", "program": "dft", "known_error": "We have no test on magnets, and in our tests on 54 other crystals with direct gaps over 1.2 eV, it missed the refractive index measured below the gap by 3% on average."}, "notes": ["In a magnet one shift for all transitions is crude, and those within an ion's own shell, which colour many such crystals, are missing. Local fields would lower the index and the absorption most for light polarised perpendicular to its layers. In our tests on four layered semiconductors, that index less the one within the layers was 0.2 to 0.6 too high, so a large birefringence may be half the real one, and a small one many times too small or of the wrong sign. If p, d or f levels of I form a band edge, spin–orbit coupling mixes them, which can brighten a weak or forbidden transition, though not one that parity forbids, and can shrink the spread between polarisations.", "Spin–orbit coupling, which is left out, narrows the band gap by an estimated 0.15 eV, and may move the onsets by as much.", "The onsets share the error of HSE06's gap. We have no test on such magnets, and in our tests on 44 magnetic insulators of 3d metals HSE06 missed the measured gap by 0.7 eV on average.", "The remaining notes are on the crystal's structure and ground state.", "In our tests on five chlorides and bromides, the gap in r²SCAN with a U was up to 1.5 eV too narrow.", "With spin–orbit coupling a gap in r²SCAN+U+rVV10 is usually too narrow, so it needn't be nearer the real one than the gap without.", "r²SCAN+U+rVV10 can choose the wrong magnetic order, or give one to a crystal that really has none."], "values": {"refractive_index_at_long_wavelengths": 2.05, "electronic_permittivity": 4.21, "refractive_index_at_589_nm": 2.12, "refractive_index_at_589_nm_by_polarisation": {"perpendicular to the bc plane": 2.1, "along c": 2.14, "along b": 2.14}, "birefringence_at_long_wavelengths": 0.036, "birefringence_at_589_nm": 0.043, "abbe_number": 20, "onset_of_direct_absorption_at_1_per_μm_eV": 4.17, "onset_above_band_gap_eV": 0.41, "onset_of_direct_absorption_at_10_per_μm_eV": 4.62, "direct_absorption_at_589_nm_per_μm": 0, "efficiency_of_an_ideal_solar_cell_0.5_μm_thick_by_direct_absorption_percent": 0.0}, "structure": {"cell": {"a": 15.701, "b": 4.29, "c": 7.496, "beta": 118.14}, "sites": [["Ca", "2a", 0, 0, 0], ["Mn", "2d", 0, 0.5, 0.5], ["I", "4i", 0.1224, 0, 0.7728], ["I", "4i", 0.3742, 0, 0.6909]], "relaxed_in": "r²SCAN+U+rVV10 (U = 1.7 eV on Mn)", "starting_structure": "a calculated one, made by putting other elements into a structure from the Materials Project or the Crystallography Open Database and relaxing it with the learned potential PET-OMat"}, "ground_state": {"method": "r²SCAN+U+rVV10", "program": "dft", "energy_above_hull_meV_per_atom": 16, "magnetic_order": "antiferromagnetic"}, "notes_on_the_results": {"notes": ["Every transition is moved up by 0.51 eV, which makes the least direct gap 3.76 eV, as in HSE06. That is also its band gap, to within 0.02 eV.", "The transition across r²SCAN+U+rVV10's least direct gap is forbidden or nearly so: its Kane energy 2|p|²/m is under 0.01 eV. The first transition at that point whose mean Kane energy is 1 eV or more lies 0.95 eV higher.", "Direct absorption that is under 1 per μm, but can still matter in a thick piece, begins at the least direct gap of 3.76 eV.", "Some polarisation reaches 1 per μm at 4.12 eV, and at 4.21 eV all of them do, a spread of 0.09 eV. The first polarisation lies along b and the last at 5° from c, 90° apart.", "Up to 11 eV, the mean ε₂, smoothed by 0.1 eV, has peaks of 4.3 at 5.3 eV and 7.8 at 7.1 eV."]}, "run_times": {"this_property": ["HSE06 single point with band energies (12 atoms, 24 k-points, bands at 6 k-points, spin-polarised): 1.8 min on 16 vCPUs (Intel Xeon).", "r²SCAN+U+rVV10 single point with independent-particle optics (12 atoms, 120 k-points, 60-point k-mesh for the optics, 189 bands, k·p interpolation between the k-points, spin-polarised): 74 s on 16 vCPUs (AMD EPYC).", "r²SCAN+U+rVV10 single point with independent-particle optics (12 atoms, 120 k-points, 1 k-point for the optics, 50 empty bands, spin-polarised): 98 s on 16 vCPUs (Intel Xeon).", "Together these used 74 vCPU-minutes."]}}